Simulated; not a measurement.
{"formula": "Nb3Se5Cl7", "space_group": "P2_1/m", "property": "relaxed structure and ground state", "method": {"name": "vdW-DF-cx", "program": "VASP 6.6.1", "in_general": "The crystal is relaxed with density functional theory in VASP, a plane-wave PAW code, using vdW-DF-cx, a nonlocal van der Waals functional, with spin. DFT starts from a learned potential's guess (PET-MAD or PET-OMat) where that lies near the starting structure, and from the starting structure too where the guess goes far. A few collinear magnetic orders are tried wherever a moment survives, and the relaxation keeps the starting symmetry unless such an order lowers it. All this is at 0 K, for perfectly ordered crystals, without zero-point energy, spin–orbit coupling or a Hubbard U. VASP gives the energies, forces and stresses, and our own optimiser moves the atoms and the cell, with the stress corrected for the finite cutoff."}, "structure": {"cell": {"a": 7.567, "b": 12.583, "c": 8.118, "beta": 107.52}, "sites": [["Nb", "2e", 0.098, 0.25, 0.0169], ["Nb", "4f", 0.4768, 0.1106, 0.4401], ["Se", "2e", 0.0755, 0.25, 0.7304], ["Se", "4f", 0.2089, 0.5309, 0.3653], ["Se", "4f", 0.3088, 0.0263, 0.6503], ["Cl", "2e", 0.2073, 0.25, 0.3678], ["Cl", "2e", 0.5529, 0.25, 0.6828], ["Cl", "2e", 0.6799, 0.25, 0.3575], ["Cl", "4f", 0.1093, 0.6163, 0.9675], ["Cl", "4f", 0.3565, 0.117, 0.1003]], "relaxed_in": "vdW-DF-cx", "starting_structure": "a measured one from the Crystallography Open Database", "before_relaxation": {"space_group": "P2_1/m", "cell": {"a": 7.599, "b": 12.675, "c": 8.051, "beta": 106.27}, "sites": [["Nb", "2e", 0.0939, 0.25, 0.0223], ["Nb", "4f", 0.4767, 0.11, 0.4392], ["Se", "2e", 0.0697, 0.25, 0.7369], ["Se", "4f", 0.213, 0.5303, 0.3756], ["Se", "4f", 0.315, 0.0265, 0.657], ["Cl", "2e", 0.2108, 0.25, 0.375], ["Cl", "2e", 0.5545, 0.25, 0.6819], ["Cl", "2e", 0.6762, 0.25, 0.3532], ["Cl", "4f", 0.1094, 0.6164, 0.9596], ["Cl", "4f", 0.354, 0.1182, 0.0983]]}}, "values": {"volume_Å3_per_atom": 24.57, "density_g_per_cm3": 4.15, "formation_energy_eV_per_atom": -1.102, "band_gap_eV": 0.85, "least_direct_gap_eV": 0.89, "magnetic_order": "none"}, "measured": ["Measured at an unlisted temperature: a = 7.599 Å, b = 12.675 Å, c = 8.051 Å and β = 106.27° (Rijnsdorp and Jellinek, Journal of Solid State Chemistry 28, 149, 1979; COD 1525157). The relaxed volume is 1.0% smaller. In the measured cell, the relaxed fractional coordinates put every atom within 0.08 Å of its measured place."], "notes_on_the_results": {"notes": ["Relaxed Nb₃Se₅Cl₇: space group P2_1/m, 30 atoms in the primitive cell, 24.57 Å³ per atom, 4.15 g/cm³", "Neighbours: Nb1 has 1 Se at 2.28 Å and 5 Cl (2 at 2.33, 2 at 2.51 and 1 at 2.72 Å) [NbSeCl₅ octahedron, uneven bonds, angles 76 to 102°]. Nb2 has 4 Cl at 2.55 to 2.63 Å, 4 Se (1 at 2.62, 2 at 2.63 and 1 at 2.64 Å) and 1 Nb at 2.93 Å. Se1 has 1 Nb at 2.28 Å. Se2 and Se3 have 1 Se at 2.32 Å and 2 Nb at 2.62 to 2.64 Å. Cl1 has 3 Nb (2 at 2.62 and 1 at 2.72 Å). Cl2, Cl3 and Cl5 have 2 Nb at 2.51 to 2.63 Å (86 to 107° apart). Cl4 has 1 Nb at 2.33 Å.", "The strongest bonds, judged by their lengths, form chains, and the shortest contact between those is Se–Cl at 3.27 Å.", "Formation energy: −1.102 eV per atom, from bcc Nb (space group Im-3m), trigonal Se (space group P3_121) and Cl₂ molecules.", "Magnetism: no moments. No lower state came from starting with parallel or opposed spins.", "Band gap (vdW-DF-cx): 0.85 eV, indirect, from the zone-boundary point k = (0.5, 0, 0) to the zone-boundary point k = (0, 0, 0.5). The least direct gap is 0.89 eV, at the zone-boundary point k = (0.5, 0, 0). Here k is in the reciprocal axes of the conventional cell."]}, "run_times": {"this_calculation": ["VASP, vdW-DF-cx single point, 4 runs (30 atoms): from 3.9 min (12 k-points, light settings) to 14 min (32 k-points) on 32 vCPUs, summing to 28 min.", "The learned potential PET-OMat, finite-difference Hessian to precondition DFT's relaxation, 3 runs (30 atoms): 12 to 16 s each on 4 vCPUs (Intel Xeon), summing to 40 s.", "VASP, vdW-DF-cx relaxation, 3 runs (30 atoms): from 15 min (8 k-points, 9 steps) to 19 min (32 k-points, 3 steps) on 32 vCPUs, summing to 48 min.", "VASP, vdW-DF-cx single point with band energies (30 atoms, 32 k-points, bands at 152 k-points): 25 min on 32 vCPUs (AMD EPYC).", "Together these used 54 vCPU-hours."]}}